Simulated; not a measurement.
{"formula": "Li4MgMnO6", "space_group": "C2", "property": "magnetic ground state among collinear orders", "method": {"name": "r²SCAN+U (U = 1.7 eV on Mn)", "program": "dft", "known_error": "On oxides and halides with a U in our tests, it told rightly whether a magnet has a net moment or is an antiferromagnet in 158 of 184, missed measured ordered moments by 0.3 μB on average, and gave an order to 10 of 11 that really have none. Its competing phases and elements may have used any of our builds. Put on one zero, their energies agreed within 0.13 meV per atom in nine of ten, but about one magnetic run in fifty ended in another state."}, "notes": ["The moments are spins alone, and a site's is that within a sphere whose radius is about 0.4 of its atom's shortest bond.", "A label such as O1 counts that element's sites, in the structure's order.", "The polarisation is averaged over about 0.1 eV."], "caution": "Some of these results are doubtful; see the notes after them.", "structure": {"cell": {"a": 5.056, "b": 8.705, "c": 4.899, "beta": 109.77}, "sites": [["Li", "2a", 0, 0, 0], ["Li", "2a", 0, 0.311, 0], ["Li", "2a", 0, 0.6566, 0], ["Li", "2b", 0, 0.1582, 0.5], ["Mg", "2b", 0, 0.8241, 0.5], ["Mn", "2b", 0, 0.4894, 0.5], ["O", "4c", 0.2302, 0.6466, 0.7303], ["O", "4c", 0.23, 0.4893, 0.266], ["O", "4c", 0.2347, 0.3383, 0.7342]], "relaxed_in": "r²SCAN+U (U = 1.7 eV on Mn)", "starting_structure": "a calculated one from the Open Quantum Materials Database"}, "values": {"magnetic_order": "ferromagnetic", "kind_of_order_is_decided_in_this_method": true, "net_moment_μB_per_formula_unit": 1.0, "magnetisation_T": 0.11, "site_moments_μB": {"Mn": 2.51, "O1": -0.25, "O2": -0.33, "O3": -0.28}, "spin_polarisation_at_fermi_level_percent": 100, "whole_band_gap_of_the_insulating_spin_eV": 3.88, "list_of_orders": [{"order": "parallel spins", "energy_meV_per_magnetic_atom": 0}, {"order": "spins opposed in none of the Mn–Mn pairs at 4.90 Å and 1/4 at 5.03 Å", "energy_meV_per_magnetic_atom": 81}, {"order": "spins opposed in none of the Mn–Mn pairs at 4.90 Å and half at 5.03 Å", "energy_meV_per_magnetic_atom": 146}, {"order": "spins opposed in none of the Mn–Mn pairs at 4.90 Å and all at 5.03 Å", "energy_meV_per_magnetic_atom": 184}, {"order": "spins opposed in all of the Mn–Mn pairs at 4.90 Å and half at 5.03 Å", "energy_meV_per_magnetic_atom": 202}]}, "ground_state": {"method": "r²SCAN+U", "program": "dft", "energy_above_hull_meV_per_atom": 135}, "notes_on_the_results": {"notes": ["By their coarse meshes of k-points, the list's energies can be several meV off.", "This is the lowest state found from 12 collinear starts. The list's distances and energies, per Mn, are from rougher runs with fewer k-points, on the structure relaxed from parallel spins. With the two compared states relaxed and with the full k-points, the best other state of short period (spins opposed in none of the pairs at 4.90 Å and half at 5.03 Å) lies 99 meV per Mn higher. An order that turns over less often, as with two layers up and two down, or unevenly, as with one spin in four, lies closer to parallel spins, at +63 meV per Mn with the full k-points, but isn't counted as the best other state. The list leaves out further states, from +203 up.", "The best other state, which lay at +146 meV per Mn in the rougher runs, has relaxed into a structure that differs from the ground state's by a strain of up to 1.3% and shifts of up to 0.12 Å. A start with parallel spins that is relaxed from there reaches no clearly lower form.", "The electrons with a U may settle in several states, and this is the lowest that a search found in this cell.", "It is a half-metal, with its gap in the minority spin.", "The crystal comes out as a metal with its U, which suits insulators: a U favours moments, and an order of charges or orbitals that would open a gap can be missed."]}}